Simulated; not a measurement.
{"formula": "LiCa2Pt4Ge3", "space_group": "P-4m2", "property": "orbital make-up of the electronic states", "method": {"name": "r²SCAN, with Löwdin's projections of the states", "program": "our DFT code", "known_error": "In our tests on 61 crystals, our DFT code and VASP agreed within 0.05 eV on a centre and 1 point on a share nine times in ten, but another choice of orbitals often changes a share by 10 to 60% of itself, and typically moves a centre by 0.1 eV, or by 0.3 for an early metal's d and 0.7 for a metal's p."}, "notes": ["Our DFT code projects the states on free atoms' orbitals, made orthogonal by Löwdin's method, and our own script averages over energy, so counts and shares are approximate.", "A shell's centre is the mean energy of the middle 80% of its filled states, over all its element's atoms, and its marks are the means around their 10% and 90% points. Its count includes its share of the bonds, so a formally empty shell has one too.", "Energies are from the Fermi level, and states are counted down to −12 eV, or −17 for Ge 4s and Ge 4p. A shell may have gaps between its marks, so its centre is a mean and needn't be a level. Weight in a distant band can pull a mark far out, and the centre too.", "Densities of states are of both spins, and are converged to about 5%, except beside narrow peaks and in dips. Those at the Fermi level are averaged over about 0.1 eV, so beside a steep edge they take in its tail.", "The rest of the states lies in shells that aren't named, such as most elements' outer s, or in no orbital, as between the atoms. Most metals' empty p shells aren't projected on, so their neighbours' counts and shares take in part of that weight.", "The empty d shell of Ca is projected on for the shares, and not for the counts.", "The d shell of Ca is wide enough to take in part of the neighbours' states, so its weight at the Fermi level can be too high.", "These states are calculated without spin–orbit coupling, which would split Pt 5d."], "structure": {"cell": {"a": 4.152, "c": 10.604}, "sites": [["Li", "1a", 0, 0, 0], ["Ca", "2g", 0, 0.5, 0.2464], ["Pt", "1c", 0.5, 0.5, 0.5], ["Pt", "1d", 0, 0, 0.5], ["Pt", "2g", 0, 0.5, 0.8643], ["Ge", "1b", 0.5, 0.5, 0], ["Ge", "2g", 0, 0.5, 0.6351]], "relaxed_in": "r²SCAN", "starting_structure": "a calculated one from the Alexandria database"}, "values": {"filled_shells": {"Pt 5d": {"electrons_per_atom": 9.1, "centre_eV": -3.8, "lower_mark_eV": -5.7, "upper_mark_eV": -2.2}, "Ge 4s": {"electrons_per_atom": 1.5, "centre_eV": -9.33, "lower_mark_eV": -10.9, "upper_mark_eV": -2.6}, "Ge 4p": {"electrons_per_atom": 3.2, "centre_eV": -3.88, "lower_mark_eV": -6.3, "upper_mark_eV": -0.6}}, "states_at_the_fermi_level_per_eV_per_atom": 0.51, "mean_states_per_eV_per_atom_in_ranges_from_the_fermi_level": {"−1.5 to 0 eV": 0.35, "−0.3 to 0 eV": 0.44, "0 to 0.3 eV": 0.49, "0 to 1.5 eV": 0.43}, "shares_at_the_fermi_level_percent": {"Pt 5d": 38, "Ge 4p": 36, "Ca 3d": 12, "Ge 4s": 2, "the rest": 12}, "states_at_the_fermi_level_per_eV_per_atom_of_its_element": {"Ca 3d": 0.31, "Pt 5d": 0.48, "Ge 4s": 0.039, "Ge 4p": 0.61}}, "ground_state": {"method": "r²SCAN", "program": "our DFT code", "energy_above_hull_meV_per_atom": 0, "magnetic_order": "none"}, "notes_on_the_results": {"notes": ["Within 1.5 eV of the Fermi level the density of states, per eV and atom and averaged over about 0.1 eV, is highest (0.52) at −0.05 eV. Within 1.5 eV of the Fermi level it is lowest (0.27) at the lower end of that range."]}, "run_times": {"this_property": ["Our DFT code, r²SCAN single point with density of states, 2 runs (10 atoms, 324 k-points, 1,792-point k-mesh for the density of states): 37 to 39 s each on 16 vCPUs (Intel Xeon).", "Of these, the runs added for the analysis of the shells (methods run: r²SCAN) used 10 vCPU-minutes.", "Of these, the runs added for the analysis of the Fermi level (methods run: r²SCAN) used 9.9 vCPU-minutes.", "A calculation may also rest on runs that weren't added for it."]}}